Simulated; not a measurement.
{"formula": "Sr2Cu0.5Pd0.5O3", "space_group": "Immm", "property": "random alloy", "of": {"alloy": "Sr2Cu1-xPdxO3", "x": 0.5}, "method": {"name": "r²SCAN on a special quasirandom cell of 96 atoms, at 0 K and without the entropy of mixing; the gap is HSE06's without spin–orbit coupling, from that cell's highest filled level to its lowest empty one", "program": "The DFT code, and icet 4.0 for the arrangement", "known_error": "In our tests on nine magnetic oxides of copper, HSE06's gap was always wider than the measured one, by 1.4 eV on average."}, "notes": ["The gap is that of one small arrangement, whose outermost levels may lie on a few atoms, so it can differ in a larger cell.", "In our tests two codes' mixing energies differed by up to 1.3 meV per atom, which here would be 0.03 eV in the interaction parameter.", "Without a U, r²SCAN's gap in a compound with moments on an open d shell can be several times too narrow, or missing.", "r²SCAN can choose the wrong magnetic order for an end member, or give one to a crystal that really has none.", "The distances are means over each shared site's 4 nearest atoms.", "Our list of phases has no other structure of this formula, so none was compared.", "r²SCAN binds monovalent Cu in oxides too weakly against divalent Cu and the metal, by about 0.1 eV for each Cu atom in our test against measurement. So it makes Cu₂O unstable against CuO and Cu, though the real one is stable."], "values": {"band_gap_eV": 2.54, "mixing_energy_meV_per_atom": -3.7, "interaction_parameter_eV_per_shared_site": -0.089, "formation_energy_eV_per_atom": -2.304, "net_spin_moment_μB_per_atom": 0.0, "mean_sizes_of_spin_moments_in_atomic_spheres_μB": {"Cu": 0.49}, "density_g_per_cm3": 5.78, "volume_Å3_per_atom": 14.77, "volume_above_vegards_law_percent": 0.0, "mean_nearest_neighbour_distances_Å": {"Cu–O": 1.95, "Pd–O": 2.03}}, "structure": {"cell": {"a": 3.521, "b": 3.953, "c": 12.734}, "sites": [["Sr", "4i", 0, 0, 0.3529], [{"Cu": 0.5, "Pd": 0.5}, "2a", 0, 0, 0], ["O", "2d", 0.5, 0, 0.5], ["O", "4i", 0, 0, 0.1573]], "relaxed_in": "r²SCAN", "starting_structure": "one between the relaxed Sr2CuO3 and Sr2PdO3, both begun in the structure of Sr2CuO3, which is a measured one from the Crystallography Open Database"}, "ground_state": {"method": "r²SCAN", "program": "dft", "energy_above_hull_meV_per_atom": 0}, "notes_on_the_results": {"notes": ["By a learned potential, Sr2PdO3 would distort in this structure and gain 3 meV per atom. Its energy and volume leave that out, while the alloy's cell was free to distort, so the mixing energy may be too low, and the departure from Vegard's law may be the distortion's.", "The cell's spins were started in the antiferromagnetic order that was found for Sr2CuO3. No other start was tried, so a lower state may exist, and a real alloy's spins may be disordered. The mixing energy is taken from each end member's own lowest state, which for Sr2PdO3 has no moments.", "The structure is the supercell's average, in Sr2CuO3's symmetry, and the atoms lie up to 0.09 Å from its sites. A learned potential took the relaxation's first steps, and DFT finished it.", "The formation energy is relative to fcc Sr (ferromagnetic in r²SCAN, unlike the real metal; the moments lower it by about 8 meV per atom), fcc Cu, fcc Pd (ferromagnetic in r²SCAN, unlike the real metal; the moments lower it by about 10 meV per atom) and O₂ molecules."]}, "run_times": {"this_property": ["r²SCAN single point, 15 runs: from 4 s (6 atoms, 336 k-points, light settings) to 14 s (12 atoms, 240 k-points, spin-polarised) on 4 vCPUs, summing to 1.9 min.", "r²SCAN single point, 5 runs (spin-polarised): from 5 s (12 atoms, 200 k-points, light settings) to 6.4 min (96 atoms, 40 k-points) on 16 vCPUs (AMD EPYC), summing to 6.9 min.", "r²SCAN relaxation, 4 runs: from 10 s (6 atoms, 480 k-points, 5 steps) to 16 s (12 atoms, 60 k-points, spin-polarised, 6 steps) on 4 vCPUs, summing to 51 s.", "r²SCAN relaxation, 2 runs (spin-polarised): 11 s (6 atoms, 480 k-points, 6 steps) and 5.4 min (96 atoms, 18 k-points, 5 steps) on 16 vCPUs (AMD EPYC).", "r²SCAN single point with band energies, 5 runs (spin-polarised): from 14 s (12 atoms, 240 k-points, bands at 15 k-points) to 19 min (96 atoms, 40 k-points, bands at 83 k-points) on 16 vCPUs (AMD EPYC), summing to 38 min.", "r²SCAN single point with band energies, 2 runs (6 atoms, 243 k-points): 10 s (bands at 23 k-points) and 11 s (bands at 216 k-points) on 4 vCPUs (AMD EPYC).", "The learned potential PET-MAD, first guess at the structure, which DFT may not use (6 atoms): 14 s on 4 vCPUs (AMD EPYC).", "The learned potential PET-OMat, relaxations of the shaken end members, with the choice of their supercell (96 atoms): 94 s on 4 vCPUs (AMD EPYC).", "icet and the learned potential PET-OMat, search for a special quasirandom structure, and its relaxation to start DFT from (96 atoms): 62 s on 4 vCPUs (AMD EPYC).", "HSE06 single point with band energies (96 atoms, 4 k-points, bands at 3 k-points, spin-polarised): 7.2 min on 32 vCPUs (AMD EPYC).", "Together these used 18 vCPU-hours.", "Its runs, timed or not, include those on its pure end members."]}}